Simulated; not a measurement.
{"formula": "Sr3Rh6As5", "space_group": "Pmmn", "property": "Bader charges", "method": {"name": "r²SCAN, with Bader's analysis of the density", "program": "our DFT code", "known_error": "In our tests on over 100 crystals, our DFT code's and VASP's mean charges of an element differed by 0.01 e in the median, and by about 0.3 e at most, in perchlorates, where our DFT code's match a calculation with all the electrons."}, "notes": ["Sites are numbered by element in the order of the structure's list, and are given only where an element's atoms differ by 0.05 e or more.", "A Bader charge is not an oxidation state: in a salt it's usually smaller, and in an alloy it also counts how the atoms share the space.", "Our own script averages the atoms' charges, and gives any maximum of the density on a bond between two like atoms of a non-metal or metalloid to those atoms.", "Electrons between the atoms, as in an electride, count as an atom's unless the density has a maximum there."], "structure": {"origin_choice": 2, "cell": {"a": 4.038, "b": 12.677, "c": 10.407}, "sites": [["Sr", "2a", 0.25, 0.25, 0.2422], ["Sr", "4e", 0.25, 0.5989, 0.2461], ["Rh", "2b", 0.25, 0.75, 0.0018], ["Rh", "2b", 0.25, 0.75, 0.5218], ["Rh", "4e", 0.25, 0.0804, 0.4894], ["Rh", "4e", 0.25, 0.5474, 0.9065], ["As", "2a", 0.25, 0.25, 0.6057], ["As", "4e", 0.25, 0.1285, 0.9899], ["As", "4e", 0.25, 0.5729, 0.6502]], "relaxed_in": "r²SCAN", "starting_structure": "a calculated one from the Alexandria database"}, "values": {"mean_charges_e": {"Sr": 1.37, "Rh": -0.38, "As": -0.37}, "charges_of_unlike_sites_e": {"Rh1": -0.49, "Rh2": -0.35, "Rh3": -0.31, "Rh4": -0.4, "As1": -0.45, "As2": -0.31, "As3": -0.39}, "mean_basin_volumes_Å3": {"Sr": 17.3, "Rh": 19.0, "As": 20.0}}, "ground_state": {"method": "r²SCAN", "program": "our DFT code", "energy_above_hull_meV_per_atom": 21, "magnetic_order": "none"}, "run_times": {"this_property": ["Our DFT code, r²SCAN single point with Bader charges (28 atoms, 180 k-points): 89 s on 16 vCPUs (Intel Xeon)."]}}